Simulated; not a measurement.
{"formula": "ScMg2Sn3", "space_group": "Cmmm", "property": "electric field gradients and quadrupole couplings", "method": {"name": "r²SCAN", "program": "dft", "known_error": "In our tests on 74 crystals, 83 quadrupole couplings of various elements lay typically 10% from the measured ones, and within 25% four times in five, though small ones can be far off."}, "notes": ["The gradients are for atoms at rest. Vzz is the tensor's principal value of largest size. A coupling is the size of eQVzz/h, for the isotope's tabulated quadrupole moment Q (Stone, IAEA, INDC(NDS)-0833, 2021). A site's number counts its element's sites in the structure's order.", "Spin–orbit coupling is left out, which can move the gradients at and beside Sn. In our tests it moved some heavy elements' by next to nothing, and Bi's in Bi₂Se₃ by over half."], "caution": "Some of these results are doubtful; see the notes after them.", "values": {"sites": {"Sc": {"Vzz_1e21_V_per_m2": 0.25, "asymmetry": 0.27, "Vzz_axis": "along a", "isotope": "45Sc", "quadrupole_coupling_size_MHz": 1.31, "highest_NQR_line_MHz": 0.278}, "Mg": {"Vzz_1e21_V_per_m2": -0.34, "asymmetry": 0.15, "isotope": "25Mg", "quadrupole_coupling_size_MHz": 1.64, "highest_NQR_line_MHz": 0.488}, "Sn1": {"Vzz_1e21_V_per_m2": 17.2, "asymmetry": 0.73}, "Sn2": {"Vzz_1e21_V_per_m2": -14.0, "asymmetry": 0.27}}}, "structure": {"cell": {"a": 4.579, "b": 14.254, "c": 4.209}, "sites": [["Sc", "2a", 0, 0, 0], ["Mg", "4i", 0, 0.3323, 0], ["Sn", "2c", 0.5, 0, 0.5], ["Sn", "4j", 0, 0.1659, 0.5]], "relaxed_in": "r²SCAN", "starting_structure": "a calculated one from the Alexandria database"}, "ground_state": {"method": "r²SCAN", "program": "dft", "energy_above_hull_meV_per_atom": 81, "magnetic_order": "none"}, "notes_on_the_results": {"notes": ["At Mg, Sn1 and Sn2, a coarser mesh of k-points may change the gradient by up to a quarter, or by 0.04 × 10²¹ V/m² where it is small."]}, "run_times": {"this_property": ["r²SCAN single point with electric field gradients (6 atoms, 2,808 k-points): 13 s on 16 vCPUs (AMD EPYC).", "r²SCAN single point with electric field gradients (6 atoms, 1,350 k-points): 24 s on 4 vCPUs (AMD EPYC).", "Together these used 5.1 vCPU-minutes."]}}